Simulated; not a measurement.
{"formula": "Ba2ZnN2", "space_group": "I4/mmm", "property": "self-trapping of a carrier as a small polaron", "of": {"carrier": "electron"}, "method": {"name": "r²SCAN supercell at one k-point, searched from several distortions in PBEsol, with the carrier's self-interaction avoided by taking its energy from an orbital of the distorted, neutral cell and its forces from a run with a twentieth of it", "program": "VASP 6.6.1, with our DFT code for the permittivities", "known_error": "In 34 cases in oxides and halides, of which only three were free holes, it agreed with measurement on whether a carrier traps itself."}, "notes": ["A starting distortion around a single atom was calculated for Ba and Zn, and for no other element."], "structure": {"cell": {"a": 4.175, "c": 12.904}, "sites": [["Ba", "4e", 0, 0, 0.3444], ["Zn", "2a", 0, 0, 0], ["N", "4e", 0, 0, 0.1409]], "relaxed_in": "r²SCAN", "starting_structure": "a measured one from the Crystallography Open Database"}, "values": {"trapping_energy_eV": 0.0}, "ground_state": {"method": "r²SCAN", "program": "our DFT code", "energy_above_hull_meV_per_atom": 0, "magnetic_order": "none"}, "notes_on_the_results": {"notes": ["The supercell has 60 atoms, and its images lie 11.8 Å apart. In that cell, at one mean-value k-point, away from Γ, VASP relaxed three starting distortions with PBEsol, in which none bound the electron, and then the likeliest of them with r²SCAN. In r²SCAN, at that k-point, the undistorted cell's lowest empty orbital is 64% on Ba, 24% on N and 12% on Zn, counting only what lies within spheres about the atoms, which would miss much of it if it is s-like.", "No self-trapped electron was found. From the likeliest starting structure it spread too far to count as localised in both functionals, even when the forces that it exerts on the atoms were artificially increased. So the trapping energy is given as 0. A large polaron, wider than the cell, isn't ruled out.", "The remaining notes are on the crystal's structure and ground state.", "At its size, the gap in r²SCAN is typically 20 to 40% too narrow, by our tests, and can be under half the real one."]}, "run_times": {"this_property": ["Our DFT code, r²SCAN single point (5 atoms, 100 k-points): 3 s on 4 vCPUs (Intel Xeon 6975P-C).", "Our DFT code, r²SCAN DFPT Γ-point phonons, permittivity and Born charges with their ground state (5 atoms, 400 k-points, further k-points of its own for the field's response): 21 s on 16 vCPUs (AMD EPYC)."]}}